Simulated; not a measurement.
{"formula": "HfZrAu2Ge4", "space_group": "P4mm", "property": "orbital make-up of the electronic states", "method": {"name": "r²SCAN, with Löwdin's projections of the states", "program": "our DFT code", "known_error": "In our tests on 61 crystals, our DFT code and VASP agreed within 0.05 eV on a centre and 1 point on a share nine times in ten, but another choice of orbitals often changes a share by 10 to 60% of itself, and typically moves a centre by 0.1 eV, or by 0.3 for an early metal's d and 0.7 for a metal's p."}, "notes": ["Our DFT code projects the states on free atoms' orbitals, made orthogonal by Löwdin's method, and our own script averages over energy, so counts and shares are approximate.", "A shell's centre is the mean energy of the middle 80% of its filled states, over all its element's atoms, and its marks are the means around their 10% and 90% points. Its count includes its share of the bonds, so a formally empty shell has one too.", "Energies are from the Fermi level, and states are counted down to −12 eV, or −17 for Hf 5d, Zr 4d, Ge 4s and Ge 4p. A shell may have gaps between its marks, so its centre is a mean and needn't be a level. Weight in a distant band can pull a mark far out, and the centre too.", "Densities of states are of both spins, and are converged to about 5%, except beside narrow peaks and in dips. Those at the Fermi level are averaged over about 0.1 eV, so beside a steep edge they take in its tail.", "The rest of the states lies in shells that aren't named, such as most elements' outer s, or in no orbital, as between the atoms. Most metals' empty p shells aren't projected on, so their neighbours' counts and shares take in part of that weight.", "These states are calculated without spin–orbit coupling, which would split Au 5d and Hf 5d."], "structure": {"cell": {"a": 3.903, "c": 9.441}, "sites": [["Hf", "1a", 0, 0, 0], ["Zr", "1b", 0.5, 0.5, 0.4552], ["Au", "2c", 0.5, 0, 0.7298], ["Ge", "1a", 0, 0, 0.5228], ["Ge", "1b", 0.5, 0.5, 0.9369], ["Ge", "2c", 0.5, 0, 0.2262]], "relaxed_in": "r²SCAN", "starting_structure": "a calculated one from the Open Quantum Materials Database"}, "values": {"filled_shells": {"Hf 5d": {"electrons_per_atom": 3.2, "centre_eV": -2.71, "lower_mark_eV": -8.0, "upper_mark_eV": -0.4}, "Zr 4d": {"electrons_per_atom": 3.2, "centre_eV": -2.38, "lower_mark_eV": -7.2, "upper_mark_eV": -0.4}, "Au 5d": {"electrons_per_atom": 9.6, "centre_eV": -5.01, "lower_mark_eV": -6.8, "upper_mark_eV": -2.7}, "Ge 4s": {"electrons_per_atom": 1.4, "centre_eV": -8.59, "lower_mark_eV": -11.1, "upper_mark_eV": -3.5}, "Ge 4p": {"electrons_per_atom": 2.8, "centre_eV": -3.34, "lower_mark_eV": -7.9, "upper_mark_eV": -0.8}}, "states_at_the_fermi_level_per_eV_per_atom": 0.38, "mean_states_per_eV_per_atom_in_ranges_from_the_fermi_level": {"−1.5 to 0 eV": 0.51, "−0.3 to 0 eV": 0.51, "0 to 0.3 eV": 0.31, "0 to 1.5 eV": 0.28}, "shares_at_the_fermi_level_percent": {"Ge 4p": 35, "Zr 4d": 23, "Hf 5d": 21, "Au 5d": 9, "Ge 4s": 3, "the rest": 8}, "states_at_the_fermi_level_per_eV_per_atom_of_its_element": {"Hf 5d": 0.64, "Zr 4d": 0.72, "Au 5d": 0.13, "Ge 4s": 0.025, "Ge 4p": 0.27}}, "ground_state": {"method": "r²SCAN", "program": "our DFT code", "energy_above_hull_meV_per_atom": 90, "magnetic_order": "none"}, "notes_on_the_results": {"notes": ["Within 1.5 eV of the Fermi level the density of states, per eV and atom and averaged over about 0.1 eV, is highest (0.59) at −1.25 eV. Within 1.5 eV of the Fermi level it is lowest (0.14) at +1.00 eV."]}, "run_times": {"this_property": ["Our DFT code, r²SCAN single point with density of states (8 atoms, 324 k-points, 2,023-point k-mesh for the density of states): 22 s on 16 vCPUs (AMD EPYC)."]}}